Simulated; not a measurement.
{"formula": "CdSnO3", "space_group": "R-3", "property": "Bader charges", "method": {"name": "r²SCAN, with Bader's analysis of the density", "program": "our DFT code", "known_error": "In our tests on over 100 crystals, our DFT code's and VASP's mean charges of an element differed by 0.01 e in the median, and by about 0.3 e at most, in perchlorates, where our DFT code's match a calculation with all the electrons."}, "notes": ["A Bader charge is not an oxidation state: in a salt it's usually smaller, and in an alloy it also counts how the atoms share the space.", "Our own script averages the atoms' charges, and gives any maximum of the density on a bond between two like atoms of a non-metal or metalloid to those atoms.", "The values leave out spin–orbit coupling.", "The remaining notes are on the crystal's structure and ground state.", "The gap of an oxide of Zn, Cd, In or tetravalent Sn in r²SCAN is often half the real one."], "values": {"mean_charges_e": {"Cd": 1.34, "Sn": 2.53, "O": -1.29}, "mean_basin_volumes_Å3": {"Cd": 14.7, "Sn": 10.3, "O": 13.4}}, "structure": {"cell": {"a": 5.476, "c": 15.021}, "sites": [["Cd", "6c", 0, 0, 0.1343], ["Sn", "6c", 0, 0, 0.3458], ["O", "18f", 0.0202, 0.3847, 0.9235]], "relaxed_in": "r²SCAN", "starting_structure": "a calculated one from the Materials Project"}, "ground_state": {"method": "r²SCAN", "program": "our DFT code", "energy_above_hull_meV_per_atom": 1, "magnetic_order": "none"}, "run_times": {"this_property": ["Our DFT code, r²SCAN single point with Bader charges (10 atoms, 7×7×7 k-mesh): 14 s on 4 vCPUs (AMD EPYC)."]}}